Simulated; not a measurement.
{"material": "amorphous Ti₄₂Te₅₈ oxide", "nominal_atomic_percent": {"O": 66.67, "Te": 19.33, "Ti": 14.0}, "how_its_cells_were_made": "The learned potential PET-MAD-S 1.6 cooled 6 melts of about 100 atoms (starting temperature 2900 to 3200 K) at 64 to 71 K/ps, with its pressure corrected to DFT's, to 45% of their starting temperature, and then to 300 K in a few ps. VASP, in r²SCAN+rVV10 without spin, then relaxed each glass's atoms and volume at 0 K. Springs kept the hot anions from pairing. So fast a quench leaves more disorder than a real glass has, and the composition may really crystallise or unmix.", "cell": "Number 3 of 6. One cell's values scatter about the glass's.", "atoms_in_the_cell": {"O": 68, "Te": 20, "Ti": 14}, "structure": {"method": "A learned potential's quench, last relaxed in r²SCAN+rVV10 by our DFT code.", "cubic_cell_side_angstrom": 11.41, "positions_angstrom": {"O": [[8.2, 7.13, 8.09], [7.67, 9.28, 5.77], [3.93, 7.13, 7.65], [7.04, 8.47, 3.39], [6.21, 8.76, 7.78], [3.1, 0.13, 5.73], [2.22, 9.88, 0.41], [8.8, 2.14, 2.61], [8.55, 7.9, 1.23], [7.27, 3.84, 4.67], [0.74, 4.72, 9.01], [9.98, 9.32, 3.19], [5.27, 2.63, 6.46], [10.57, 2.07, 8.88], [8.95, 9.48, 9.74], [4.57, 5.08, 5.43], [3.08, 5.13, 2.31], [9.03, 4.78, 9.28], [10.04, 7.0, 10.3], [0.65, 10.22, 5.47], [4.61, 1.36, 0.29], [4.37, 9.57, 3.71], [4.81, 2.73, 9.38], [4.85, 6.96, 3.5], [9.96, 8.79, 7.01], [0.97, 7.86, 6.44], [3.05, 0.32, 10.03], [2.91, 6.15, 9.98], [5.17, 0.75, 2.82], [4.34, 4.62, 0.15], [0.54, 11.33, 10.25], [7.28, 0.89, 0.82], [3.56, 2.94, 4.17], [10.79, 11.23, 7.87], [3.87, 7.55, 0.79], [7.39, 5.67, 2.42], [9.28, 10.82, 1.35], [1.37, 7.22, 0.97], [8.86, 0.5, 10.37], [6.65, 8.74, 10.51], [8.15, 10.98, 7.5], [11.06, 1.1, 1.14], [7.13, 6.12, 11.02], [1.46, 4.55, 0.38], [2.29, 0.17, 3.39], [0.84, 6.07, 4.17], [6.75, 3.58, 10.95], [9.58, 5.3, 0.9], [4.02, 9.37, 9.2], [1.47, 2.31, 10.32], [10.43, 2.91, 5.27], [9.13, 2.98, 11.4], [7.92, 11.11, 3.84], [6.78, 6.42, 5.03], [9.7, 4.61, 3.55], [0.9, 3.46, 3.29], [6.25, 11.29, 9.97], [1.88, 10.42, 7.87], [1.74, 3.88, 5.88], [7.67, 2.08, 8.29], [5.66, 11.19, 5.44], [7.94, 1.72, 5.69], [3.45, 4.41, 7.82], [6.94, 9.84, 1.21], [4.45, 0.38, 7.98], [0.25, 8.69, 9.04], [10.63, 5.6, 6.09], [10.96, 0.47, 3.75]], "Te": [[5.35, 4.42, 10.01], [5.75, 8.14, 4.72], [2.42, 5.95, 8.15], [1.2, 0.53, 4.93], [1.94, 0.45, 0.1], [0.25, 3.78, 10.54], [7.07, 3.13, 6.69], [9.21, 6.19, 2.5], [2.54, 8.5, 1.71], [5.85, 5.23, 3.84], [2.61, 3.33, 2.57], [10.54, 8.83, 10.51], [11.0, 10.73, 2.25], [3.68, 10.24, 7.3], [11.13, 7.19, 5.17], [0.73, 0.99, 8.61], [5.15, 7.89, 9.05], [6.7, 7.72, 0.75], [9.82, 6.31, 8.47], [5.88, 1.91, 1.53]], "Ti": [[8.35, 4.67, 11.03], [9.01, 0.9, 8.63], [7.51, 10.56, 10.95], [4.22, 11.26, 4.12], [3.7, 3.69, 5.99], [8.14, 9.04, 7.48], [0.28, 4.25, 4.93], [2.81, 5.84, 0.46], [7.41, 11.2, 5.59], [4.78, 0.94, 9.73], [8.96, 3.01, 4.16], [0.22, 9.48, 7.23], [8.2, 9.75, 2.71], [9.23, 1.48, 0.91]]}}, "density": {"method": "The volume that VASP's r²SCAN+rVV10 gave after the learned potential's quench.", "known_error": "It was 4% from the measured density (root mean square) in 45 oxide glasses and dense films.", "g_per_cm3": 4.82}, "thermal_conductivity": {"method": "Calculated by the harmonic theory of Allen and Feldman, in r²SCAN+rVV10 without spin, by our plane-wave PAW DFT code. That relaxed the cell's atoms again at its volume, to 0.003 eV/Å, and found its force constants by perturbation theory, at 500 eV and Γ. They were interpolated to 4×4×4 wavevectors, with the long-ranged forces of the Born charges. A mode's diffusivity sums its couplings to the others by the heat flux, and we gave that sum's delta function a Gaussian's standard deviation of 1 meV, which is four spacings of the lower half of the modes. The modes have Bose–Einstein statistics, and the structure is frozen at every temperature. Anharmonicity, the long free paths of sound waves, any electrons' heat and a film's interfaces are left out.", "known_error": "It usually reads low, and it failed its check on films. For about 55 bulk oxide glasses at room temperature, it gave a median 0.8 of the measured value, and 0.65 to 1.1 for eight in ten. About a quarter of those were measured as diffusivities, which we multiplied by our own heat capacities. For 19 oxide and nitride films the median was 0.8 too, but that range was 0.5 to 1.6, and it predicted the changes between one laboratory's films no better than assuming none. In–Zn and In–Ga–Zn oxides read 0.45 to 0.75, and no oxide of Hf or Zr could be checked. Other temperatures are nearly unchecked, and the cold values can be much lower still, as Si₃N₄'s was at 100 K.", "at_300_k_w_per_m_k": 0.609, "along_x_y_and_z_at_300_k_w_per_m_k": [0.604, 0.662, 0.561], "by_temperature_w_per_m_k": {"100 K": 0.314, "150 K": 0.426, "200 K": 0.507, "250 K": 0.566, "300 K": 0.609, "400 K": 0.664, "500 K": 0.695, "600 K": 0.714}}, "dielectric_response": {"method": "Perturbation theory in r²SCAN+rVV10 by our DFT code, on a shifted 2×2×2 mesh, with the ions' part from the harmonic modes at Γ. One soft mode can dominate that part in a cell.", "known_error": "These weren't themselves checked against measurements. In 356 oxide cells both constants were a median 2% above those of a method in VASP, whose static constant erred by about 25% against measured oxides. That one was 1.6 to 1.8 times too high for five of nine films with much La or Zr, and only 0.4 to 0.6 of the four highest measured constants, those of Nb₂O₅, SrTa₂O₆, LaLuO₃ and a bismuth borate.", "electronic_dielectric_constant": 4.72, "static_dielectric_constant": 22.3, "mean_born_charges_e": {"O": -2.32, "Te": 4.21, "Ti": 5.28}}, "run_times": ["r²SCAN+rVV10 relaxation, perturbation theory with a field and Allen–Feldman sums in our DFT code (102 atoms): 703 s on 16 vCPUs (AMD EPYC)."]}